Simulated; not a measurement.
{"property": "hyperfine couplings of a paramagnetic defect, as ESR and ENDOR would see them", "host": "α-quartz SiO₂", "formula": "SiO2", "defect": "Fe on a site of Si", "symbol": "Fe_Si", "charge": -2, "spin_S": "2", "method": "Every coupling is calculated by DFT, and not measured, in the plane-wave PAW program VASP 6.6.1 (a patched build), with the tensors as in Szász, Hornos, Marsman and Gali (Phys. Rev. B 88, 075202). Each is under its method's name: the screened hybrid HSE06; DD-PBE0, an unscreened hybrid with a share of 1/ε∞ = 0.417 of exact exchange (with ε∞ from r²SCAN in our DFT code); the meta-GGA r²SCAN; or the GGA PBEsol. With less exact exchange a trapped carrier tends to spread further. The cell has 144 sites, on r²SCAN's lattice from our DFT code, with the Γ point alone, a cutoff of 400 eV and the PAW files Fe_pv, O and Si_GW. The starting structure and the spin came from an earlier search over sites, shapes and spins, in r²SCAN and HSE06 in our DFT code. HSE06 relaxed it at that spin, aiming at forces under 0.05 eV/Å. Each method was then made self-consistent at that one structure and spin, from HSE06's orbitals. The contact term includes VASP's perturbative term for the core's polarisation at Fe and O, which VASP finds with a GGA's potential in every method. It leaves out the frozen core's polarisation at Si. No zero-field splitting is given, since this method can't give one for spins on heavier atoms or on separate anions. The calculation is scalar-relativistic, with no spin–orbit coupling, and so has no g shift and no orbital term. It has no vibrations either. Nuclear spins, moments and abundances are from EasySpin's table, after Stone (IAEA INDC(NDS)-0658 and 0650).", "lab_check": "For transition-metal guests' own nuclei, the method missed its check against 28 measured couplings: HSE06's median error in a coupling's size was 39%, with 8 within 30%. DD-PBE0's was 39%, r²SCAN's 51% and PBEsol's 48%. Even the 16 d³ and d⁵ ions of V to Fe, which have little orbital moment, were all too small in size in HSE06, by 30 to 57%. The 5 d⁷ and d⁸ ions of Co, Ni and Cu, whose orbital term is left out, were all too large, by 15 to 216%. For nuclei other than transition-metal guests' own, the method passed its check against 73 measured couplings of 45 centres: HSE06's median error in a coupling's size was 7%, with 65 within 30%. DD-PBE0's was 7%, r²SCAN's 10% and PBEsol's 19%. HSE06's median error in 16 measured quadrupole couplings' sizes was 8%, and 58 of 71 centres had the point group of their source's model. Signs weren't checked, and many of the measured values were read from abstracts or from others' tables. Another 8 measured centres have no finished calculation.", "known_error": "In tests in HSE06 on a few centres, the largest coupling of the atom with the most spin changed by up to 7% in a cell twice as large (5 centres, in SiC, AlN, Si₃N₄ and HfO₂), by up to 3% with a higher cutoff and finer grids (9 centres), and by under 1% when relaxed further (10). In the first two of those tests, weaker couplings changed by up to 11% and 6%. All of those were at the Γ point. For five more centres in smaller cells of InGaZnO₄, In₂O₃ and ZnO, three of them at a mean-value point, the higher cutoff and finer grids changed none by over 4%. In narrower gaps the spin reaches further, and the errors are larger: for Se⁺ in Si, in PBEsol, 512 sites on a mesh changed the nearest Si's coupling by about 20%, and a weaker one by over a factor of two. Each PAW file was tested on a few small radicals or free ions, against all-electron X2C in PySCF in the same functional, with the coupling's operator by our own code. Each isotope below has VASP's error in a for the worst test with s-like spin, and for the worst with pure p or d spin, whose a comes from polarisation alone, where there was such a test. Those errors are percentages of the all-electron HSE06 value, and a positive one lies on the side away from zero. With p or d spin, much of r²SCAN's and PBEsol's difference from HSE06 in a is this error in the core's treatment, so b and the atoms' spins compare the functionals more fairly. The field gradients weren't tested in that way. Quadrupole couplings of B, Zn, Ga, Ge and In may be somewhat off. Searching 47 defects again, with three times the random moves, found a state that was over 0.1 eV lower at 5 of their 154 stable charges (3%), all in oxides.", "definitions": "Couplings are for H = S·A·I, with the state's whole spin S, and include the sign of the isotope's magnetic moment. The isotropic part a is the contact term. The axial part b is half of the dipolar principal value of largest size, so an axial tensor has a + 2b along its axis and a − b across it. At g = 2, 28.0 MHz splits a line by 1 mT. Vzz is the electric field gradient's principal value of largest size, and η is |Vxx − Vyy|/|Vzz|. In the methods other than HSE06, b and Vzz are from the principal values whose axes lie nearest to HSE06's. An atom's spin is the net spin, in electrons, of all the space that is nearer to it than to any other atom, so a vacancy's is shared among its neighbours. The parts by angular momentum are those within its PAW sphere, which misses much of a diffuse orbital and can take in some of a neighbour's. Places are in Å from the defect's middle. They and the axes are in the Cartesian frame of the primitive cell below. A small v is a vacancy.", "notes": ["Spin lies in the d shell of Fe. Except in high-spin d⁵ and octahedral d³, the missing orbital term can change its couplings by up to a factor of three, or even their sign."], "structure_in_HSE06": {"in_words": "One Fe lies on a 4-fold site of Si, with 4 O at 1.95 Å.", "atoms_as_element_x_y_z_spin": ["Fe 0.00 0.00 0.00 3.70", "O -1.20 1.41 0.61 0.06", "O -1.24 -1.39 -0.58 0.06", "O 1.21 -0.50 1.45 0.06", "O 1.21 0.49 -1.45 0.06"]}, "spin_on_all_atoms_by_element": {"HSE06": {"Fe": 3.7, "O": 0.27, "Si": 0.03}, "DD-PBE0": {"Fe": 3.75, "O": 0.23, "Si": 0.03}, "r²SCAN": {"Fe": 3.65, "O": 0.32, "Si": 0.04}, "PBEsol": {"Fe": 3.61, "O": 0.36, "Si": 0.03}}, "isotopes": {"⁵⁷Fe": {"I": "1/2", "γ/2π_MHz/T": 1.379, "natural_abundance_percent": 2.119, "tests_on_radicals": {"with pure d spin": {"all_electron_a_in_HSE06_MHz": -40.0, "VASP's_error_percent": {"HSE06": -3, "r²SCAN": 23, "PBEsol": 2}}}}, "¹⁷O": {"I": "5/2", "γ/2π_MHz/T": -5.774, "Q_barn": -0.0256, "natural_abundance_percent": 0.038, "tests_on_radicals": {"with s-like spin": {"all_electron_a_in_HSE06_MHz": -275, "VASP's_error_percent": {"HSE06": 3, "r²SCAN": 15, "PBEsol": 6}}, "with pure p spin": {"all_electron_a_in_HSE06_MHz": -58.8, "VASP's_error_percent": {"HSE06": 5, "r²SCAN": 69, "PBEsol": 19}}, "VASP's_error_in_b_in_HSE06_percent": 2}}, "²⁹Si": {"I": "1/2", "γ/2π_MHz/T": -8.465, "natural_abundance_percent": 4.6832, "tests_on_radicals": {"with s-like spin": {"all_electron_a_in_HSE06_MHz": -416, "VASP's_error_percent": {"HSE06": 1, "r²SCAN": -5, "PBEsol": 2}}, "with pure p spin": {"all_electron_a_in_HSE06_MHz": -145, "VASP's_error_percent": {"HSE06": 3, "r²SCAN": -15, "PBEsol": 8}}, "VASP's_error_in_b_in_HSE06_percent": -1}}}, "about_the_shells": "No symmetry was imposed on the runs. The approximate point group has those of the crystal's operations that keep the nearby atoms within 0.07 Å (0.2 Å in a flexible network, if its bonds match), and the main spins and their couplings within 15%, in HSE06 or on a mesh if one was run. Spins and tensors are averaged over it, since the supercell and its k-point often have less symmetry than the defect. Where they split like nuclei by more than that, the group found is too low. A shell is the nuclei of one element that lie about as far from the defect's middle and whose principal values match within about 5% of the largest, by symmetry or by chance. Its values are their mean, and its place, neighbours and axis are those of one of them. Only the defect's own atoms, those with the most spin and the most strongly coupled are given, and none that lies nearly as close to the defect's image in the next cell. The values are for one frozen structure, whose spin can be gathered on fewer atoms than ESR finds. A real centre that hops or tunnels between like distortions shows their average, and one on another of the host's sites may differ.", "approximate_point_group": "C2", "shells": [{"nucleus": "⁵⁷Fe", "count": 1, "role": "the defect's own and the one with the most spin in HSE06", "place_Å": "0.00 0.00 0.00", "neighbours": "4 O at 1.95 Å", "spin_on_each_atom": {"HSE06": 3.699, "DD-PBE0": 3.749, "r²SCAN": 3.647, "PBEsol": 3.608}, "spin_in_its_sphere_in_HSE06": {"s": 0.016, "p": 0.046, "d": 3.569}, "isotropic_a_MHz": {"HSE06": -19.7, "DD-PBE0": -21.5, "r²SCAN": -16.6, "PBEsol": -16.9}, "core's_part_of_a_in_HSE06_MHz": -30.7, "axial_b_MHz": {"HSE06": 5.99, "DD-PBE0": 6.09, "r²SCAN": 5.6, "PBEsol": 5.23}, "principal_values_in_HSE06_MHz": [-26.7, -24.7, -7.75], "axis_of_b_in_HSE06": "1.00 0.00 0.00"}, {"nucleus": "¹⁷O", "count": 2, "place_Å": "1.21 -0.50 1.45", "from_the_nearest_atom_with_the_most_spin_Å": 1.95, "neighbours": "1 Si at 1.55 Å and 1 Fe at 1.95 Å", "spin_on_each_atom": {"HSE06": 0.063, "DD-PBE0": 0.053, "r²SCAN": 0.075, "PBEsol": 0.094}, "spin_in_its_sphere_in_HSE06": {"s": 0.004, "p": 0.034}, "isotropic_a_MHz": {"HSE06": -9.64, "DD-PBE0": -9.19, "r²SCAN": -11.9, "PBEsol": -10.7}, "core's_part_of_a_in_HSE06_MHz": 1.41, "axial_b_MHz": {"HSE06": -1.21, "DD-PBE0": -1.17, "r²SCAN": -1.32, "PBEsol": -1.41}, "principal_values_in_HSE06_MHz": [-12.1, -9.38, -7.47], "axis_of_b_in_HSE06": "0.64 -0.22 0.74", "quadrupole_coupling_eQVzz/h_MHz": {"HSE06": -2.72, "DD-PBE0": -2.77, "r²SCAN": -2.5, "PBEsol": -2.55}, "η_in_HSE06": 0.52}, {"nucleus": "¹⁷O", "count": 2, "place_Å": "-1.24 -1.39 -0.58", "from_the_nearest_atom_with_the_most_spin_Å": 1.95, "neighbours": "1 Si at 1.56 Å and 1 Fe at 1.95 Å", "spin_on_each_atom": {"HSE06": 0.062, "DD-PBE0": 0.052, "r²SCAN": 0.073, "PBEsol": 0.092}, "spin_in_its_sphere_in_HSE06": {"s": 0.004, "p": 0.032}, "isotropic_a_MHz": {"HSE06": -9.28, "DD-PBE0": -8.86, "r²SCAN": -11.2, "PBEsol": -9.25}, "core's_part_of_a_in_HSE06_MHz": 1.34, "axial_b_MHz": {"HSE06": -1.29, "DD-PBE0": -1.23, "r²SCAN": -1.41, "PBEsol": -1.5}, "principal_values_in_HSE06_MHz": [-11.9, -8.68, -7.31], "axis_of_b_in_HSE06": "0.67 0.69 0.27", "quadrupole_coupling_eQVzz/h_MHz": {"HSE06": -2.59, "DD-PBE0": -2.63, "r²SCAN": -2.38, "PBEsol": -2.43}, "η_in_HSE06": 0.79}, {"nucleus": "²⁹Si", "count": 2, "place_Å": "-0.99 -2.34 -1.78", "from_the_nearest_atom_with_the_most_spin_Å": 3.11, "neighbours": "4 O at 1.56 to 1.65 Å", "spin_on_each_atom": {"HSE06": 0.008, "DD-PBE0": 0.006, "r²SCAN": 0.009, "PBEsol": 0.011}, "spin_in_its_sphere_in_HSE06": {"s": 0.002, "p": 0.003, "d": 0.003}, "isotropic_a_MHz": {"HSE06": -4.19, "DD-PBE0": -3.46, "r²SCAN": -4.69, "PBEsol": -4.76}, "axial_b_MHz": {"HSE06": -0.53, "DD-PBE0": -0.52, "r²SCAN": -0.53, "PBEsol": -0.55}, "principal_values_in_HSE06_MHz": [-5.24, -3.89, -3.44], "axis_of_b_in_HSE06": "0.19 0.70 0.68"}, {"nucleus": "²⁹Si", "count": 2, "place_Å": "1.63 1.92 -1.87", "from_the_nearest_atom_with_the_most_spin_Å": 3.14, "neighbours": "4 O at 1.55 to 1.65 Å", "spin_on_each_atom": {"HSE06": 0.008, "DD-PBE0": 0.006, "r²SCAN": 0.009, "PBEsol": 0.012}, "spin_in_its_sphere_in_HSE06": {"s": 0.001, "p": 0.003, "d": 0.003}, "isotropic_a_MHz": {"HSE06": -3.13, "DD-PBE0": -2.47, "r²SCAN": -4.04, "PBEsol": -6.15}, "axial_b_MHz": {"HSE06": -0.45, "DD-PBE0": -0.46, "r²SCAN": -0.45, "PBEsol": -0.45}, "principal_values_in_HSE06_MHz": [-4.03, -2.88, -2.48], "axis_of_b_in_HSE06": "0.48 0.74 -0.48"}, {"nucleus": "¹⁷O", "count": 2, "place_Å": "3.13 1.92 -2.48", "from_the_nearest_atom_with_the_most_spin_Å": 4.44, "neighbours": "2 Si at 1.59 to 1.63 Å", "spin_on_each_atom": {"HSE06": 0.002, "DD-PBE0": 0.002, "r²SCAN": 0.002, "PBEsol": 0.003}, "spin_in_its_sphere_in_HSE06": {"p": 0.001}, "isotropic_a_MHz": {"HSE06": -0.76, "DD-PBE0": -0.6, "r²SCAN": -1.02, "PBEsol": -1.1}, "core's_part_of_a_in_HSE06_MHz": 0.02, "axial_b_MHz": {"HSE06": -0.15, "DD-PBE0": -0.14, "r²SCAN": -0.16, "PBEsol": -0.17}, "principal_values_in_HSE06_MHz": [-1.06, -0.61, -0.59], "axis_of_b_in_HSE06": "0.72 0.51 -0.47", "quadrupole_coupling_eQVzz/h_MHz": {"HSE06": -5.21, "DD-PBE0": -5.29, "r²SCAN": -4.96, "PBEsol": -4.96}, "η_in_HSE06": 0.24}, {"nucleus": "¹⁷O", "count": 2, "place_Å": "-1.47 3.87 1.33", "from_the_nearest_atom_with_the_most_spin_Å": 4.35, "neighbours": "2 Si at 1.61 to 1.65 Å", "spin_on_each_atom": {"HSE06": 0.002, "DD-PBE0": 0.002, "r²SCAN": 0.003, "PBEsol": 0.004}, "spin_in_its_sphere_in_HSE06": {"p": 0.001}, "isotropic_a_MHz": {"HSE06": -0.4, "DD-PBE0": -0.32, "r²SCAN": -0.56, "PBEsol": -0.48}, "core's_part_of_a_in_HSE06_MHz": 0.06, "axial_b_MHz": {"HSE06": -0.18, "DD-PBE0": -0.17, "r²SCAN": -0.2, "PBEsol": -0.22}, "principal_values_in_HSE06_MHz": [-0.76, -0.24, -0.19], "axis_of_b_in_HSE06": "-0.19 0.93 0.30", "quadrupole_coupling_eQVzz/h_MHz": {"HSE06": -4.89, "DD-PBE0": -4.98, "r²SCAN": -4.66, "PBEsol": -4.63}, "η_in_HSE06": 0.32}, {"nucleus": "¹⁷O", "count": 2, "place_Å": "-1.85 1.80 -2.42", "from_the_nearest_atom_with_the_most_spin_Å": 3.54, "neighbours": "2 Si at 1.60 to 1.61 Å", "spin_on_each_atom": {"HSE06": 0.001, "DD-PBE0": 0.001, "r²SCAN": 0.001, "PBEsol": 0.001}, "isotropic_a_MHz": {"HSE06": -0.05, "DD-PBE0": -0.03, "r²SCAN": -0.04, "PBEsol": 0.27}, "core's_part_of_a_in_HSE06_MHz": 0.01, "axial_b_MHz": {"HSE06": -0.24, "DD-PBE0": -0.24, "r²SCAN": -0.24, "PBEsol": -0.24}, "principal_values_in_HSE06_MHz": [-0.53, 0.19, 0.19], "axis_of_b_in_HSE06": "0.51 -0.53 0.68", "quadrupole_coupling_eQVzz/h_MHz": {"HSE06": -5.72, "DD-PBE0": -5.81, "r²SCAN": -5.49, "PBEsol": -5.44}, "η_in_HSE06": 0.11}], "agreement_between_methods": {"about": "Each is against HSE06. The overlap is 1 − Σ|s − s′|/Σ(|s| + |s′|) over all atoms, and is 1 where their spins are the same. The counts and the mean are over the shells above that have a principal value of 5 MHz or more in HSE06, and the mean is of the changes' sizes, in the principal value whose axis lies nearest to that of HSE06's largest.", "DD-PBE0": {"overlap_of_the_atoms'_spins": 0.99, "shells_with_the_same_sign_of_a": "4 of 4", "same_strongest_shell": true, "mean_change_in_the_largest_principal_value_percent": 8}, "r²SCAN": {"overlap_of_the_atoms'_spins": 0.99, "shells_with_the_same_sign_of_a": "4 of 4", "same_strongest_shell": true, "mean_change_in_the_largest_principal_value_percent": 15}, "PBEsol": {"overlap_of_the_atoms'_spins": 0.96, "shells_with_the_same_sign_of_a": "4 of 4", "same_strongest_shell": true, "mean_change_in_the_largest_principal_value_percent": 10}}, "host_crystal": {"space_group": "P3_221", "primitive_cell_Å": ["4.9192 0.0000 0.0000", "-2.4596 4.2602 0.0000", "0.0000 0.0000 5.4160"], "supercell_matrix": [[-2, 1, 0], [-2, -3, 0], [2, 1, 2]], "nearest_image_Å": 13}, "run_times": ["a rough start in PBEsol or PBEsol+U, an HSE06 relaxation, and the couplings in HSE06 and then in the three other methods, in VASP (144 atoms): 6,686 s on 16 vCPUs (AMD EPYC)."]}